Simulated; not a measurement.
{"formula": "Ba2Ti2O5", "space_group": "P4/mmm", "property": "magnetic moments under pressure", "method": {"name": "r²SCAN+U (U = 1.4 eV on Ti), from cells of slightly less and more volume with the shape and atoms relaxed, at 0 K", "program": "dft", "known_error": "In our tests of r²SCAN on three strongly magnetic metals, the net moment's fall with pressure was within 12% of the measured one in two of them, but three times too small in YFe₂, and in 29 crystals whose d ln m/d ln V was 1 or more, another meta-GGA found no magnetic order in half, and typically differed by a factor of two in the rest."}, "notes": ["The remaining notes are on the crystal's structure and ground state.", "r²SCAN+U can choose the wrong magnetic order, or give one to a crystal that really has none.", "A U can give moments to a compound with one d electron that really has none, as it does the metal SrVO₃, and VO₂, whose ions really pair."], "caution": "Some of these results are doubtful; see the notes after them.", "values": {"log_moment_slope_with_log_volume": 1.92, "hydrostatic_bulk_modulus_GPa": 125}, "structure": {"cell": {"a": 3.981, "c": 8.2}, "sites": [["Ba", "1a", 0, 0, 0], ["Ba", "1b", 0, 0, 0.5], ["Ti", "2h", 0.5, 0.5, 0.2396], ["O", "1c", 0.5, 0.5, 0], ["O", "4i", 0, 0.5, 0.2575]], "relaxed_in": "r²SCAN+U (U = 1.4 eV on Ti)", "starting_structure": "a calculated one from the Open Quantum Materials Database"}, "ground_state": {"method": "r²SCAN+U", "program": "dft", "energy_above_hull_meV_per_atom": 60, "magnetic_order": "antiferromagnetic"}, "notes_on_the_results": {"notes": ["With 2% less and more volume (steps of 0.02 in ln V), and the shape and atoms relaxed, in the same magnetic order, the pressure changes by +2.61 and −2.39 GPa, which is a bulk modulus of 125 GPa. Each 1% of volume changes a by 0.23% and c by 0.55%.", "The integral of the spin density's size, which is 0.17 μB per atom, changes by −3.92% when squeezed and by +3.74% when stretched, so d ln m/d ln V is 1.92.", "Its elastic constants didn't settle whether the structure is mechanically stable, and these results are for it with its symmetry kept.", "The remaining notes are on the crystal's structure and ground state.", "Another structure of this formula, one from the Materials Project in space group Imma, lies 12 meV per atom below the crystal.", "The lowest calculated mixture of competing phases rests on the fitted energy of Ti, with which that metal's compounds are usually off by 0.1 eV for each of its atoms, and seldom by over 0.3. Alloys and other metal-rich compounds of Ti are left out in r²SCAN+U, and one of them might lower the mixture.", "The crystal comes out as a metal with its U, which suits insulators: a U favours moments, and an order of charges or orbitals that would open a gap can be missed."]}, "run_times": {"this_property": ["r²SCAN+U relaxation in a fixed cell, 5 runs (18 atoms, 324 k-points, spin-polarised): from 17 s (1 step) to 33 s (4 steps) on 16 vCPUs (AMD EPYC), summing to 2.1 min."]}}